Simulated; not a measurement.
{"formula": "Rb3(SO4)F", "space_group": "I4/mcm", "property": "refractive index and optical absorption", "method": {"name": "r²SCAN by independent particles, moved to HSE06's gap, without excitons, local fields, phonons or spin–orbit coupling", "program": "dft", "known_error": "In our tests on 54 crystals with direct gaps over 1.2 eV, it missed the refractive index measured below the gap by 3% on average, while Abbe numbers were about a quarter too high, and absorption near the edge was often only half the measured."}, "notes": ["The onsets share the error of HSE06's gap. In our tests on 19 crystals other than halides to which it gave over 6 eV, HSE06 missed the measured gap, mostly an edge of absorption, by 0.65 eV on average, and was usually too narrow.", "The remaining notes are on the crystal's structure and ground state.", "The gap in r²SCAN is typically 20 to 30% too narrow, by our tests."], "values": {"refractive_index_at_long_wavelengths": 1.53, "electronic_permittivity": 2.35, "refractive_index_at_589_nm": 1.54, "birefringence_at_long_wavelengths": 0.003, "birefringence_at_589_nm": 0.004, "abbe_number": 86, "onset_of_direct_absorption_at_1_per_μm_eV": 8.12, "onset_above_band_gap_eV": 1.05, "onset_of_direct_absorption_at_10_per_μm_eV": 9.05, "direct_absorption_at_589_nm_per_μm": 0, "efficiency_of_an_ideal_solar_cell_0.5_μm_thick_by_direct_absorption_percent": 0.0}, "structure": {"cell": {"a": 7.583, "c": 11.324}, "sites": [["Rb", "4a", 0, 0, 0.25], ["Rb", "8h", 0.1898, 0.6898, 0], ["S", "4b", 0, 0.5, 0.25], ["O", "16l", 0.1129, 0.6129, 0.3262], ["F", "4c", 0, 0, 0]], "relaxed_in": "r²SCAN", "starting_structure": "a guess, made by putting other elements into another crystal's structure, and relaxing or resizing it with learned potentials"}, "ground_state": {"method": "r²SCAN", "program": "dft", "energy_above_hull_meV_per_atom": 0, "magnetic_order": "none"}, "notes_on_the_results": {"notes": ["Every transition is moved up by 1.04 eV, which makes the least direct gap 7.12 eV, as in HSE06. The band gap in HSE06 is 7.06 eV, and without phonons nothing is absorbed between the two.", "The transition across r²SCAN's least direct gap, at Γ, is weak: its Kane energy 2|p|²/m is 0.01 eV, as a mean over polarisations (0.02 across c and 0.00 along c). That is summed over the 2 transitions within about 0.03 eV of the lowest. The first transition at that point whose mean Kane energy is 1 eV or more lies 0.87 eV higher.", "Direct absorption that is under 1 per μm, but can still matter in a thick piece, begins at the least direct gap of 7.12 eV.", "The polarisations' onsets lie close together: their spread, from where one reaches 1 per μm to where all do, is 0.05 eV.", "Up to 14 eV, the mean ε₂, smoothed by 0.1 eV, has peaks of 2.0 at 10.1 eV and 2.4 at 11.6 eV."]}, "run_times": {"this_property": ["HSE06 single point with band energies (18 atoms, 16 k-points, bands at 2 k-points): 14 s on 16 vCPUs (Intel Xeon).", "r²SCAN single point with independent-particle optics (18 atoms, 75 k-points, 134 bands, k·p interpolation between the k-points): 47 s on 4 vCPUs (Intel Xeon).", "r²SCAN single point with independent-particle optics (18 atoms, 75 k-points, 1 k-point for the optics, 43 empty bands): 16 s on 4 vCPUs (Intel Xeon).", "Together these used 7.9 vCPU-minutes."]}}